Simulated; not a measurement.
{"formula": "Li2AgBiF6", "space_group": "R3", "property": "effective masses", "method": {"name": "r²SCAN without spin–orbit coupling or phonons, as the bare bands' conductivity masses, averaged over each edge's carriers at 300 K", "program": "The DFT code and BoltzTraP2 26.3.1"}, "notes": ["A carrier's mass is the harmonic mean over directions.", "The distance to the next band is the least at one k-point, among the states within 0.1 eV of the edge.", "Spin–orbit coupling on its heavy atoms can change the masses markedly.", "Coordinates of k are in the reciprocal axes of the conventional cell.", "The remaining notes are on the crystal's structure and ground state.", "r²SCAN puts Cu's and Ag's filled d levels too high, so such a compound's gap is typically 1 to 2 eV too narrow, and can close.", "With spin–orbit coupling a gap in r²SCAN is usually too narrow, so it needn't be nearer the real one than the gap without."], "caution": "Some of these results are doubtful; see the notes after them.", "values": {"electron_mass_mₑ": 0.85, "electron_masses_by_direction_mₑ": {"in the ab plane": 1.1, "along c": 0.59}, "electron_density_of_states_mass_mₑ": 0.87, "effective_density_of_conduction_states_at_300_K_per_cm3": 2e+19, "conduction_bottom_at": "zone-boundary point k = (0, 0, 1.5)", "distance_to_the_next_conduction_band_eV": 1.99, "hole_mass_mₑ": 13, "hole_masses_by_direction_mₑ": {"in the ab plane": 9.8, "along c": 43}, "hole_density_of_states_mass_mₑ": 30, "effective_density_of_valence_states_at_300_K_per_cm3": 4.1e+21, "valence_top_at": "zone-boundary point k = (0.5, 0, 0.5)", "distance_to_the_next_valence_band_eV": 0.02}, "structure": {"cell": {"a": 5.52, "c": 13.46}, "sites": [["Li", "3a", 0, 0, 0], ["Li", "3a", 0, 0, 0.487], ["Ag", "3a", 0, 0, 0.2332], ["Bi", "3a", 0, 0, 0.7156], ["F", "9b", -0.0012, 0.5864, 0.7493], ["F", "9b", 0.0247, 0.442, 0.2608]], "relaxed_in": "r²SCAN", "starting_structure": "a calculated one from the Alexandria database"}, "ground_state": {"method": "r²SCAN", "program": "dft", "energy_above_hull_meV_per_atom": 27, "magnetic_order": "none"}, "notes_on_the_results": {"on_the_method": {"known_error": "We have no test on bands as narrow as its holes', whose masses depend strongly on the functional, and whose real carriers often hop as small polarons."}}, "run_times": {"this_property": ["r²SCAN single point with band energies, 2 runs (10 atoms, 4×4×4 k-mesh): 14 s (bands at 74 k-points) and 22 s (bands at 114 k-points) on 4 vCPUs (Intel Xeon).", "r²SCAN single point with band energies, 3 runs (10 atoms, 4×4×4 k-mesh): from 15 s (bands at 290 k-points) to 20 s (bands at 320 k-points) on 16 vCPUs (Intel Xeon), summing to 50 s.", "BoltzTraP2, band interpolation and Boltzmann transport (10 atoms, 6 bands, 438 irreducible k-points): 7 s on 4 vCPUs (AMD EPYC).", "Together these used 16 vCPU-minutes."]}}